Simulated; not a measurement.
{"formula": "FeCO3", "space_group": "C2/c", "property": "the electronic and static permittivities, Born charges and optical vibrations at Γ", "method": {"name": "a repeat of the dielectric response, starting from the crystal as relaxed in r²SCAN+U (U = 2.5 eV on Fe)", "program": "VASP 6.6.1", "run_in": "PBEsol+U", "the_first_calculation_was_run_in": "PBEsol+U", "as_run": ["VASP calculated the response to a field by perturbation theory, and the vibrations at Γ from displacements in PBEsol+U, for the crystal as our DFT code relaxed it, in its magnetic order."], "the_first_calculation_in_general": "Perturbation theory gives the electronic permittivity and Born charges, without dispersion corrections. Where it can't take the ground state's functional, the crystal is relaxed in another. Harmonic vibrations give the ions' part. Against measurements, r²SCAN's electronic permittivity was typically 5% off (HSE06's 2%), at worst 31% high or 66% low, and the top frequency 3%. Across 120 crystals, r²SCAN's static permittivity was typically 4% off below 20, and 21% above. Our DFT code gives the electrons' response and force constants. A repeat uses VASP. Our own scripts take slopes where VASP gives only forces or Berry phases, impose symmetry and sum rules, find the modes, and apply Gonze and Lee's formulas.", "caveats": ["VASP's response to a field is on a fixed k-mesh, and unlike our DFT code's has no test of its own error."]}, "notes": ["VASP calculated the response to a field by perturbation theory, and the vibrations at Γ from displacements in PBEsol+U, for the crystal as our DFT code relaxed it, in its magnetic order.", "VASP's response to a field is on a fixed k-mesh, and unlike our DFT code's has no test of its own error."], "values": {"electronic_permittivity": 3.65, "static_permittivity": 8.1, "refractive_index": 1.91, "birefringence": 0.275, "lowest_optical_vibration_at_Γ_in_cm⁻¹": 170, "highest_vibration_at_Γ_without_the_longitudinal_shift_in_cm⁻¹": 1397, "highest_vibration_at_Γ_with_the_longitudinal_shift_in_cm⁻¹": 1548}, "structure": {"cell": {"a": 8.231, "b": 4.65, "c": 5.779, "beta": 117.69}, "sites": [["Fe", "4c", 0.25, 0.25, 0], ["C", "4e", 0, 0.2483, 0.25], ["O", "4e", 0, 0.5238, 0.25], ["O", "8f", 0.1359, 0.1091, 0.252]], "relaxed_in": "r²SCAN+U (U = 2.5 eV on Fe)", "starting_structure": "a measured one from the Crystallography Open Database"}, "notes_on_the_results": {"notes": ["Electronic permittivity ε∞, with the ions held: 4.01 along b, and from 2.98 to 3.95 in the plane of a and c, with a mean of 3.65. Well below the gap and above the vibrations, the mean gives a refractive index of 1.910, and the birefringence is 0.275.", "Born charges in e, as means over directions: Fe +2.42, C +2.40 (principal values +0.31, +3.40 and +3.50), O1 −1.62 (principal values −2.78, −1.38 and −0.70), O2 −1.60 (principal values −2.67, −1.39 and −0.75).", "Static permittivity, with the ions free and the cell held: 8.96 along b, and from 6.72 to 8.67 in the plane of a and c, with a mean of 8.12. Of the 4.47 that the ions add to the mean, 0.70 comes from the vibration at 293 cm⁻¹ (kinetic energy 61% O and 32% Fe), 0.69 from that at 316 cm⁻¹ (60% O and 34% Fe) and 0.58 from that at 190 cm⁻¹ (54% O and 42% Fe). The lowest vibration that adds 0.1 or more is at 171 cm⁻¹ (49% O and 48% Fe), and adds 0.55. The polar vibrations' mean frequency, weighted by what each adds and taken over inverse squares, is 241 cm⁻¹.", "Optical vibrations at Γ, without the longitudinal shift, run from 170 to 1397 cm⁻¹, and number 27. The lowest one's kinetic energy is 84% O and 16% C, and the highest one's 74% C and 26% O. With the field that a long polar wave brings, the highest frequency in any direction is 1548 cm⁻¹."]}, "run_times": {"this_calculation": ["VASP, PBEsol+U DFPT permittivity and Born charges with their ground state (20 atoms, 120 k-points, spin-polarised): 2.2 h on 16 vCPUs (AMD EPYC).", "VASP, PBEsol+U forces in one displaced cell for Γ phonons, 15 runs (20 atoms, 48 k-points, spin-polarised): 5.8 to 17 min each on 16 vCPUs, summing to 2.2 h.", "Together these used 70 vCPU-hours."]}}